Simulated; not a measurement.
{"formula": "Sr3In4Sn2", "space_group": "C2/m", "property": "Bader charges", "method": {"name": "r²SCAN, with Bader's analysis of the density", "program": "our DFT code", "known_error": "In our tests on over 100 crystals, our DFT code's and VASP's mean charges of an element differed by 0.01 e in the median, and by about 0.3 e at most, in perchlorates, where our DFT code's match a calculation with all the electrons."}, "notes": ["A Bader charge is not an oxidation state: in a salt it's usually smaller, and in an alloy it also counts how the atoms share the space.", "Our own script averages the atoms' charges, and gives any maximum of the density on a bond between two like atoms of a non-metal or metalloid to those atoms.", "Electrons between the atoms, as in an electride, count as an atom's unless the density has a maximum there.", "The values leave out spin–orbit coupling."], "structure": {"cell": {"a": 12.585, "b": 4.835, "c": 9.601, "beta": 106.35}, "sites": [["Sr", "2a", 0, 0, 0], ["Sr", "4i", 0.3148, 0, 0.3517], ["In", "4i", 0.0021, 0, 0.3457], ["In", "4i", 0.2464, 0, 0.917], ["Sn", "4i", 0.387, 0, 0.7181]], "relaxed_in": "r²SCAN", "starting_structure": "a calculated one from the Alexandria database"}, "values": {"mean_charges_e": {"Sr": 1.36, "In": -0.44, "Sn": -1.16}, "mean_basin_volumes_Å3": {"Sr": 21.4, "In": 32.9, "Sn": 42.2}}, "ground_state": {"method": "r²SCAN", "program": "our DFT code", "energy_above_hull_meV_per_atom": 27, "magnetic_order": "none"}, "run_times": {"this_property": ["Our DFT code, r²SCAN single point with Bader charges (9 atoms, 375 k-points): 14 s on 16 vCPUs (AMD EPYC)."]}}